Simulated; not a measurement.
{"formula": "PdSO4", "space_group": "P4_2/m", "property": "electric field gradients and quadrupole couplings", "method": {"name": "r²SCAN", "program": "dft", "known_error": "In our tests on 74 crystals, 83 quadrupole couplings of various elements lay typically 10% from the measured ones, and within 25% four times in five, though small ones can be far off."}, "notes": ["The gradients are for atoms at rest. Vzz is the tensor's principal value of largest size. A coupling is the size of eQVzz/h, for the isotope's tabulated quadrupole moment Q (Stone, IAEA, INDC(NDS)-0833, 2021).", "The remaining notes are on the crystal's structure and ground state.", "In our tests on compounds of Rh, Ir, Pd, Pt or Au with oxygen or a halogen, the gap in r²SCAN was typically 30 to 50% narrower than HSE06's, which may itself be too wide."], "structure": {"cell": {"a": 4.302, "c": 8.877}, "sites": [["Pd", "2c", 0, 0.5, 0], ["S", "2e", 0, 0, 0.25], ["O", "8k", 0.1872, 0.217, 0.1569]], "relaxed_in": "r²SCAN", "starting_structure": "a calculated one from the Open Quantum Materials Database"}, "values": {"sites": {"Pd": {"Vzz_1e21_V_per_m2": null}, "S": {"Vzz_1e21_V_per_m2": -1.07, "asymmetry": 0.0, "isotope": "33S", "quadrupole_coupling_size_MHz": 1.79, "highest_NQR_line_MHz": 0.896}, "O": {"Vzz_1e21_V_per_m2": 13.9, "asymmetry": 0.57, "Vzz_axis": "at 12° to its shortest bond (to S)", "isotope": "17O", "quadrupole_coupling_size_MHz": 8.58, "highest_NQR_line_MHz": 2.44}}}, "ground_state": {"method": "r²SCAN", "program": "dft", "energy_above_hull_meV_per_atom": 0, "magnetic_order": "none"}, "notes_on_the_results": {"notes": ["In 10²¹ V/m², Vzz comes out as −22.8 (asymmetry 0.03) at Pd. That isn't given as a value, since it's what is left of large parts that cancel, on which our codes have disagreed.", "By Löwdin's projections, O's p orbital along the axis of Vzz holds 1.43 electrons, and the two across it 1.75 each on average. These counts move charge from anions to cations, so they compare only between sites with like neighbours, and to about 0.03 electron. In our tests such counts followed large changes of a gradient, but not always those of about 10%."]}, "run_times": {"this_property": ["r²SCAN single point with electric field gradients (12 atoms, 216 k-points): 8 s on 4 vCPUs (AMD EPYC).", "r²SCAN single point (12 atoms, 216 k-points): 11 s on 4 vCPUs (AMD EPYC).", "Together these used 76 vCPU-seconds."]}}